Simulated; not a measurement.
{"formula": "SrLaSbTe", "space_group": "R3m", "property": "point defect", "of": {"defect": "C on Sb's site"}, "method": {"name": "r²SCAN+rVV10 supercell at one k-point, searched from several starting structures in PBEsol, corrected for its size, and set against HSE06's band edges", "program": "VASP 6.6.1, with our DFT code for the band edges and the permittivity, and pydefect 0.10.1 for the correction", "known_error": "Twenty-four acceptors' levels were 0.26 eV from measured ones on average, and mostly too deep, and localised holes were up to 0.8 eV too deep; formation energies were 0.5 eV off for Schottky and Frenkel pairs, nearly all in halides, and a like calculation of neutral oxygen vacancies was 0.8 eV off."}, "notes": ["Charges from +1 to −1 were calculated, in a supercell of 48 atoms whose images lie 12.4 Å apart. There, at one mean-value k-point, away from Γ, VASP relaxed eight defect structures with PBEsol, and then, with r²SCAN+rVV10, the best at each charge that the defect held. A relaxation stops, often at its first step in the second functional, once it is predicted to gain under 4 meV more in the first or 8 meV in the second, and that gain is counted. One that runs out of steps may have up to 50 meV left. The size correction (after Kumagai and Oba) uses a static permittivity of 14.7 to 19.0 by axis.", "Only the nearest neighbours are listed, so longer bonds may be left out.", "The remaining notes are on the crystal's structure and ground state.", "Without spin–orbit coupling, a narrow gap in r²SCAN+rVV10 of a compound of Sb, Te, Hg or Tl can be too wide as well as too narrow.", "With spin–orbit coupling a gap in r²SCAN+rVV10 is usually too narrow, so it needn't be nearer the real one than the gap without."], "caution": "Some of these results are doubtful; see the notes after them.", "values": {"host_band_gap_eV": 0.91, "stable_charges": [0, -1], "further_charges_may_be_stable": true, "transition_levels": [{"charges": "0/-1", "above_valence_band_eV": 0.15, "below_conduction_band_eV": 0.76, "kind": "hole localised at the defect"}], "formation_energy_with_fermi_level_at_valence_band_top_eV": {"0": 2.23, "-1": 2.38}, "formation_energy_with_fermi_level_in_mid_gap_eV": 1.93, "growth_for_these_energies": {"favours_the_defect": "most", "chemical_potentials_from_elements_at_0_K_eV": {"C": -0.24, "Sb": -2.53}, "in_equilibrium_with": ["the phases into which the crystal would decompose, in its place", "solid LaSb from the Materials Project", "solid SrTe from the Materials Project", "solid LaC₂ from the Materials Project", "solid Sr₃LaSb₃ (structure by analogy)", "solid La₆Sb₅Te from Alexandria"]}, "unpaired_electrons": {"0": 1, "-1": 0}, "capture_of_a_carrier": {"charge_before": 0, "captures": "electron", "zero_phonon_line_eV": 0.76, "relaxation_energy_eV": 0.31, "mean_phonon_energy_meV": 22, "huang_rhys_factor": 14.0, "classical_barrier_to_nonradiative_capture_eV": 0.17, "emission_peak_if_radiative_eV": 0.45, "emission_width_at_300_K_eV": 0.31}}, "structure": {"cell": {"a": 4.674, "c": 22.954}, "sites": [["Sr", "3a", 0, 0, 0], ["La", "3a", 0, 0, 0.4928], ["Sb", "3a", 0, 0, 0.7514], ["Te", "3a", 0, 0, 0.2448]], "relaxed_in": "r²SCAN+rVV10", "starting_structure": "a calculated one from the Alexandria database"}, "ground_state": {"method": "r²SCAN+rVV10", "program": "our DFT code", "energy_above_hull_meV_per_atom": 66, "magnetic_order": "none"}, "notes_on_the_results": {"notes": ["Aligned by the mean electrostatic potential, HSE06's valence-band top lies 0.13 eV below r²SCAN+rVV10's, and its conduction-band bottom 0.06 eV above r²SCAN+rVV10's, whose gap is 0.73 eV with the supercell's settings. These values leave out spin–orbit coupling, which narrows the ground state's gap by 0.20 eV. Unless it is said below, a deep level stays put while those edges move, so its depth changes by that edge's shift.", "At the level (0/−1) the hole is localised on and around one C (one with 3 La neighbours). Its energy is taken from the orbital that it empties, in the distorted cell with that orbital filled, since r²SCAN would spread it out, and moves with the valence-band top from r²SCAN to HSE06. It isn't known whether the defect can turn positive, since no starting structure put a second hole into the first one's distortion.", "At a charge of −1, it has 3 La at 2.45 Å, where Sb had 3 La at 3.20 Å and 3 Sr at 3.33 Å (of which 3 Sr are now 3.64 to 3.68 Å away), and lies 0.6 Å off the site. At a charge of 0 the defect has the localised hole. 44% of its orbital is on one C, with 44% in all on three La nearby. The C's 3 bonds to La, of 2.45 Å, change by between −0.07 and +0.14 Å.", "These energies put the crystal 66 meV per atom above its competing phases of other formulas, so it is taken as level with them, which narrows the chemical potentials' range or fixes them.", "At a charge of 0 the defect can capture an electron from the conduction-band bottom, which frees 0.76 eV. The atoms then move, by 3.3 amu^½ Å in mass-weighted distance, and give 0.31 eV to phonons, so the emission peaks at 0.45 eV. Of that relaxation, 0.09 eV is the correction for the cell's size, mostly for the ions' polarisation beyond it. The motion and its forces are only those within the cell. By the forces that set off that motion, the phonons' mean energy is 22 meV, and so the Huang–Rhys factor is 14. That makes the band 0.19 eV wide at half its height in the cold, and 0.31 eV at 300 K. The two states' parabolas cross 0.17 eV up, which is the classical barrier to capture without light. Any error in HSE06's gap passes into these energies. Stiff modes rule the phonons' mean energy, so the Huang–Rhys factor is a lower bound. In our tests in GaN, this method's emission peaks were 0.15 to 0.9 eV too low.", "Much of the conduction-band bottom lies on La, whose 4f levels r²SCAN+rVV10 misplaces, so the defect's levels are less sure than usual.", "No growth is in equilibrium with so unstable a crystal. Its own atoms' chemical potentials are on average 0.07 eV higher than those that are used, and one element's may be many times that, which would shift the formation energies, but not the levels."]}, "run_times": {"this_property": ["Our DFT code, r²SCAN single point, 2 runs (4 atoms): 5 s (64 k-points) and 9 s (256 k-points) on 4 vCPUs (AMD EPYC).", "Our DFT code, r²SCAN single point with band energies, 3 runs (4 atoms): from 6 s (108 k-points, bands at 4 k-points) to 13 s (196 k-points, bands at 98 k-points) on 4 vCPUs (AMD EPYC), summing to 27 s.", "Our DFT code, HSE06 single point (4 atoms, 108 k-points): 15 s on 16 vCPUs (AMD EPYC).", "Our DFT code, r²SCAN DFPT Γ-point phonons, permittivity and Born charges with their ground state (4 atoms, 196 k-points, further k-points of its own for the field's response): 38 s on 16 vCPUs (AMD EPYC).", "pydefect, finite-size charge corrections, 11 runs: 2 to 3 s each on 4 vCPUs, summing to 26 s.", "Its runs, timed or not, include those on the perfect crystal, and any on an element, but not those behind its hull of competing phases."]}}